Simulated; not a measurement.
{"formula": "Ag2HgI4", "space_group": "P-42m", "property": "point defect", "of": {"defect": "Hg vacancy"}, "method": {"name": "HSE06 supercell at one k-point, with the atoms held where r²SCAN+rVV10 left them after a search in PBEsol, and corrected for its size", "program": "VASP 6.6.1, with our DFT code for the band gap and the permittivities, and pydefect 0.10.1 for the correction", "known_error": "This sort of defect wasn't checked systematically, but donors' levels deeper than 0.1 eV were 0.3 eV from measured ones on average, and anion vacancies' 0.5 eV; it binds localised holes less deeply than our study in r²SCAN, by up to 2 eV in the widest gaps."}, "notes": ["Charges from +2 to −2 were calculated, in a supercell of 56 atoms whose images lie 12.7 Å apart. There, at one mean-value k-point, away from Γ, VASP relaxed 26 defect structures with PBEsol, and then, with r²SCAN+rVV10, the best at each charge that the defect held. A relaxation stops, often at its first step in the second functional, once it is predicted to gain under 4 meV more in the first or 8 meV in the second, and that gain is counted. One that runs out of steps may have up to 50 meV left. The size correction (after Kumagai and Oba) uses a static permittivity of 8.7 to 9.2 by axis.", "Only the nearest neighbours are listed, so longer bonds may be left out.", "The remaining notes are on the crystal's structure and ground state.", "r²SCAN+rVV10 puts Cu's and Ag's filled d levels too high, so such a compound's gap is typically 1 to 2 eV too narrow, and can close.", "With spin–orbit coupling a gap in r²SCAN+rVV10 is usually too narrow, so it needn't be nearer the real one than the gap without."], "caution": "Some of these results are doubtful; see the notes after them.", "structure": {"cell": {"a": 6.369, "c": 6.322}, "sites": [["Ag", "2e", 0.5, 0, 0], ["Hg", "1b", 0.5, 0.5, 0.5], ["I", "4n", 0.2319, 0.2319, 0.2668]], "relaxed_in": "r²SCAN+rVV10", "starting_structure": "a calculated one from the Materials Project"}, "values": {"host_band_gap_eV": 2.03, "stable_charges": [0, -1, -2], "further_charges_may_be_stable": true, "transition_levels": [{"charges": "0/-1", "above_valence_band_eV": 0.79, "below_conduction_band_eV": 1.24}, {"charges": "-1/-2", "above_valence_band_eV": 1.05, "below_conduction_band_eV": 0.98}]}, "ground_state": {"method": "r²SCAN+rVV10", "program": "our DFT code", "energy_above_hull_meV_per_atom": 9, "magnetic_order": "none"}, "notes_on_the_results": {"notes": ["VASP then ran HSE06 on four of the defect's structures and on the perfect cell, with the atoms held. Those are the states that were stable in r²SCAN or might become so, and the hybrid hasn't tested any other charge. The valence-band top is the perfect cell's highest level, moved by r²SCAN's step from its k-point to the true top, and the gap of 2.0 eV is HSE06's by our DFT code. These values leave out spin–orbit coupling, which narrows the ground state's gap by 0.22 eV.", "As the Fermi level rises through the gap, the defect's charge goes from 0 to −1, then −2. (0/−1) lies 0.79 eV above the valence-band top and 1.24 eV below the conduction-band bottom. (−1/−2) lies 1.05 eV above the valence-band top and 0.98 eV below the conduction-band bottom. No positive state was found to be stable in the gap.", "Counting from the valence-band top, the study from r²SCAN+rVV10's energies, in the same gap, has (0/−1) unsettled at 0.28 eV; (−1/−2) at 1.31 eV. That study's energy at a charge of −1 isn't plain r²SCAN's, whose self-interaction tends to spread a carrier. The trapped hole's energy is taken from its orbital, as calculated in the same structure without that carrier.", "At a charge of −2, its 4 nearest I (at first 2.83 Å away) move about 0.15 Å inwards. At a charge of −1, with one unpaired electron and 83% of the atoms' spin on two I, its 4 nearest I (at first 2.83 Å away) move by up to 0.6 Å inwards. At a charge of 0, one I atom nearby moves 3.5 Å, into the empty site, and then has 2 I at 2.91 Å.", "With self-interaction taken out, the study in r²SCAN traps a hole 1.31 eV from the valence-band top, at a charge of −1. Methods can differ by half an eV or more on such a carrier, even on one structure.", "At a charge of 0 or above, the vacancy's holes can bond the anions around it in many ways. So further starting structures brought those anions together, or moved one towards the empty site. The most promising new structures, if any, were also relaxed in r²SCAN+rVV10, and count where it finds them clearly lower. A still lower one isn't ruled out. At a charge of +1, r²SCAN+rVV10's own state would be stable. It is left out, since this method can't put a further hole's energy on the same footing as the trapped first one's, so the defect may well turn positive.", "The study in r²SCAN has these doubts, which the hybrid hasn't tested. With the Fermi level at the conduction-band bottom, Ag on Hg's site and a distant vacancy of Ag together cost 0.9 eV less, so there this vacancy may turn into such a pair.", "Another form of this crystal is 4 meV per atom lower, so this one may be unstable to a distortion that this supercell can't hold."]}, "run_times": {"this_property": ["Our DFT code, r²SCAN single point, 2 runs (7 atoms): 8 s (36 k-points) and 16 s (150 k-points) on 4 vCPUs (AMD EPYC).", "Our DFT code, r²SCAN single point with band energies, 2 runs (7 atoms, 36 k-points): 8 s (bands at 3 k-points) and 19 s (bands at 46 k-points) on 4 vCPUs (AMD EPYC).", "Our DFT code, HSE06 single point with band energies (7 atoms, 54 k-points, bands at 2 k-points): 78 s on 16 vCPUs (Intel Xeon).", "Our DFT code, r²SCAN single point with band energies (7 atoms, 5×5×5 k-mesh, bands at 4 k-points): 14 s on 4 vCPUs (Intel Xeon).", "Our DFT code, r²SCAN DFPT Γ-point phonons, permittivity and Born charges with their ground state (7 atoms, 5×5×5 k-mesh, further k-points of its own for the field's response): 60 s on 16 vCPUs (Intel Xeon).", "pydefect, finite-size charge corrections, 33 runs: 1 to 5 s each on 4 vCPUs, summing to 77 s.", "Its runs, timed or not, include those on the perfect crystal, and the semilocal search for the defect's structures."]}}